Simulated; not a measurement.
{"formula": "KTaO3", "space_group": "Pm-3m", "property": "the elastic constants, and the bulk, shear and Young's moduli", "method": {"name": "small strains, starting from the crystal as relaxed in optB86b-vdW", "program": "VASP 6.6.1", "run_in": "optB86b-vdW", "as_run": ["VASP strained the relaxed crystal, in optB86b-vdW."], "in_general": "The cell is strained slightly along each independent direction, its atoms are relaxed, and the elastic constants are read from the stresses, in the ground state's own method and magnetic order. The moduli are Hill's means for a dense polycrystal at 0 K. They say how a perfect crystal gives at first, and nothing of when it yields or breaks. Our DFT code, VASP or ABINIT gives the forces and stresses, and our own scripts fit the constants to them. Outside our DFT code they also relax the atoms, and they correct VASP's stress for its cutoff."}, "notes": ["VASP strained the relaxed crystal, in optB86b-vdW."], "structure": {"cell": {"a": 4.002}, "sites": [["K", "1a", 0, 0, 0], ["Ta", "1b", 0.5, 0.5, 0.5], ["O", "3c", 0, 0.5, 0.5]], "relaxed_in": "optB86b-vdW", "starting_structure": "a measured one from the Crystallography Open Database"}, "values": {"bulk_modulus_in_GPa": 199, "shear_modulus_in_GPa": 128, "Young's_modulus_in_GPa": 316}, "notes_on_the_results": {"notes": ["Elastic constants in GPa (atoms relaxed under strains of about 1%): C₁₁ = 444, C₁₂ = 76.9, C₄₄ = 100.", "A polycrystal, by Hill's mean: bulk modulus 199 GPa, shear modulus 128 GPa, Young's modulus 316 GPa, Poisson's ratio 0.24."]}, "run_times": {"this_calculation": ["The learned potential PET-OMat, finite-difference Hessian to precondition DFT's relaxation, 2 runs (5 atoms): 1 s each on 4 vCPUs (AMD EPYC).", "VASP, optB86b-vdW relaxation in a fixed cell for the elastic constants, 2 runs (5 atoms, 7×7×7 k-mesh, 1 step): 31 to 40 s each on 16 vCPUs (AMD EPYC).", "Together these used 19 vCPU-minutes."]}}